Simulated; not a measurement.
{"formula": "MgRh2SnO6", "space_group": "R3", "property": "second-order optical susceptibility", "method": {"name": "r²SCAN perturbation theory to third order, for the electrons at low frequency with the ions held", "program": "The DFT code, with our own scripts for the figures over directions", "known_error": "In our tests on 17 crystals with gaps over 1.5 eV in r²SCAN, a main entry was typically 15% from the one measured with infrared light and at worst 3 times it, in NaNO₂, and small entries were far rougher."}, "notes": ["The response has local fields but no excitons, and keeps r²SCAN's own gap, which is about 1.6 eV on its k-mesh, though a mesh can miss the band edges.", "d is half of χ⁽²⁾, in Voigt's notation with x along a and z along c. Symmetry, and Kleinman's at low frequency, gives the entries that aren't listed, and all change sign in the inverted crystal.", "A powder's d is Kurtz and Perry's root mean square over orientations, which ignores phase matching. The largest d is a size, without its sign.", "Where a cation has a lone pair, as Pb, Bi and Sn can, r²SCAN can greatly overstate the polar distortion, as it did in PbTiO₃ and Sn₂P₂S₆.", "The values leave out spin–orbit coupling.", "The remaining notes are on the crystal's structure and ground state.", "In our tests on compounds of Rh, Ir, Pd, Pt or Au with oxygen or a halogen, the gap in r²SCAN was typically 30 to 50% narrower than HSE06's, which may itself be too wide."], "values": {"powder_d_pm_per_V": 15.2, "largest_d_with_pump_and_harmonic_polarised_alike_pm_per_V": 28.6, "light_polarised_for_that_d": "along c", "d_pm_per_V": {"d33": 28.6, "d22": -13.8, "d31": -3.94, "d11": 3.75}, "refractive_indices_for_light_polarised": {"across c": 2.754, "along c": 2.843}, "miller_ratio_pm_per_V": 0.05}, "structure": {"cell": {"a": 5.208, "c": 13.91}, "sites": [["Mg", "3a", 0, 0, 0], ["Rh", "3a", 0, 0, 0.2031], ["Rh", "3a", 0, 0, 0.7028], ["Sn", "3a", 0, 0, 0.5009], ["O", "9b", 0.0363, 0.6701, 0.2721], ["O", "9b", 0.0356, 0.3656, 0.7731]], "relaxed_in": "r²SCAN", "starting_structure": "a calculated one from the Alexandria database"}, "ground_state": {"method": "r²SCAN", "program": "dft", "energy_above_hull_meV_per_atom": 19, "magnetic_order": "none"}, "notes_on_the_results": {"notes": ["Miller's ratio is the powder's d over the cube of the mean linear susceptibility. The run bounds its own numerical error at 0.04 pm/V in an entry of d."]}, "run_times": {"this_property": ["r²SCAN DFPT Raman tensors and χ⁽²⁾ with their ground state (10 atoms, 5×5×5 k-mesh, further k-points of its own for the field's response): 60 s on 16 vCPUs (Intel Xeon)."]}}